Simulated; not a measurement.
{"formula": "Cs3RuF6", "space_group": "C2/m", "property": "band gap", "method": {"name": "HSE06, without phonons or spin–orbit coupling", "program": "dft", "known_error": "In our one test on a magnet of a 4d or 5d metal HSE06's gap was about 2 eV wider than the measured one, and in 44 magnetic insulators of 3d metals it missed by 0.7 eV on average."}, "notes": ["The least direct gap is taken within one spin.", "Excitations within a partly filled d shell can absorb light far below this gap.", "An atomic sphere holds only a third to three quarters of a 4d or 5d ion's spin.", "Coordinates of k are in the reciprocal axes of the conventional cell.", "The remaining notes are on the crystal's structure and ground state.", "r²SCAN can choose the wrong magnetic order, or give one to a crystal that really has none."], "caution": "The crystal's structure or ground state is in some doubt; see the notes after the results.", "values": {"band_gap_eV": 2.76, "gap_type": "indirect, but nearly direct", "valence_top_at": "zone-boundary point k = (1, 0, 0)", "conduction_bottom_at": "Γ", "least_direct_gap_eV": 2.79, "least_direct_gap_at": "zone-boundary point k = (1, 0, 0)", "sizes_of_the_largest_moments_within_atomic_spheres_μB": {"Ru": 0.67}}, "structure": {"cell": {"a": 11.371, "b": 6.531, "c": 6.947, "beta": 123.33}, "sites": [["Cs", "2a", 0, 0, 0], ["Cs", "4i", 0.2379, 0, 0.7309], ["Ru", "2d", 0, 0.5, 0.5], ["F", "4i", 0.3, 0, 0.2295], ["F", "8j", 0.0447, 0.2825, 0.3441]], "relaxed_in": "r²SCAN", "starting_structure": "a calculated one from the Alexandria database"}, "ground_state": {"method": "r²SCAN", "program": "dft", "energy_above_hull_meV_per_atom": 13, "band_gap_eV": 0.87, "magnetic_order": "ferromagnetic", "kind_of_order_is_decided_in_this_method": false}, "notes_on_the_results": {"notes": ["Both edges belong to the minority spin.", "The remaining notes are on the crystal's structure and ground state.", "Learned potentials relaxed some other structures of this formula and put them higher, and DFT didn't calculate them, so one may still be lower.", "The magnetic order is undecided, since the lowest states are too close to rank with confidence.", "The ground state leaves out spin–orbit coupling, which is strong on Ru, and can change or remove the moments, and with them the order and any gap."]}, "run_times": {"this_property": ["HSE06 single point with band energies (10 atoms, 36 k-points, bands at 3 k-points, spin-polarised): 21 s on 16 vCPUs (AMD EPYC)."]}}